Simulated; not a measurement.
{"formula": "CaAsF5", "space_group": "P2_1/c", "property": "spin–orbit splittings at the band edges", "method": {"name": "r²SCAN with spin–orbit coupling", "program": "dft", "known_error": "In our tests on 11 semiconductors with no atom heavier than tellurium, r²SCAN's split-off energies were typically 5% under the measured ones (in Carrier and Wei, arXiv:cond-mat/0403409), while its gaps are usually too narrow, and its spin splittings have had only one test against measurement (Sakano et al., arXiv:1205.3005)."}, "notes": ["The bands, and so the gap, were made self-consistent with spin–orbit coupling, with no atom moved.", "The crystal has an inversion, which with time reversal keeps every level twofold, so no band's spins are split.", "Coordinates of k are in the reciprocal axes of the conventional cell.", "The remaining notes are on the crystal's structure and ground state.", "The gap of a halide in r²SCAN is typically 25 to 35% too narrow, by our tests."], "caution": "The crystal's structure or ground state is in some doubt; see the notes after the results.", "values": {"r²SCAN_gap_without_the_coupling_eV": 5.54, "r²SCAN_gap_with_the_coupling_eV": 5.53, "valence_top_at": "zone-boundary point k = (0.5, 0, 0)", "conduction_bottom_at": "zone-boundary point k = (0.5, 0, 0)", "valence_spin_splitting_meV": 0, "valence_spin_splitting_coefficient_α_eV_Å": 0, "conduction_spin_splitting_meV": 0, "conduction_spin_splitting_coefficient_α_eV_Å": 0}, "structure": {"cell": {"a": 4.338, "b": 11.532, "c": 8.265, "beta": 104.35}, "sites": [["Ca", "4e", 0.0941, 0.2604, 0.4483], ["As", "4e", 0.428, 0.0032, 0.7694], ["F", "4e", 0.1641, 0.1904, 0.2106], ["F", "4e", 0.2056, 0.5894, 0.1054], ["F", "4e", 0.4096, 0.6557, 0.56], ["F", "4e", 0.06, 0.0574, 0.8003], ["F", "4e", 0.4321, 0.1073, 0.6138]], "relaxed_in": "r²SCAN", "starting_structure": "a calculated one from the Alexandria database"}, "ground_state": {"method": "r²SCAN", "program": "dft", "energy_above_hull_meV_per_atom": 95, "magnetic_order": "none"}, "notes_on_the_results": {"notes": ["Without the coupling, neither edge is a threefold level that lies clear of the other bands, so no split-off energy is given.", "The remaining notes are on the crystal's structure and ground state.", "The crystal's relaxation moved far from the starting structure.", "Another structure of this formula, one built by analogy with a form of CaSbF₅, in space group P2_1/c too but with its atoms arranged differently, lies 24 meV per atom below the crystal."]}, "run_times": {"this_property": ["r²SCAN+SOC single point with band energies (28 atoms, 24 k-points, with a search for the band edges over many further k-points): 42 s on 16 vCPUs (Intel Xeon)."]}}